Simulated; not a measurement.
{"formula": "CrPd3Pt4", "space_group": "I4/mmm", "property": "electric field gradients and quadrupole couplings", "method": {"name": "r²SCAN", "program": "our DFT code", "known_error": "These runs use our DFT code's usual PAW data, as the ground state did."}, "notes": ["The gradients are for atoms at rest. Vzz is the tensor's principal value of largest size. A coupling is the size of eQVzz/h, for the isotope's tabulated quadrupole moment Q (Stone, IAEA, INDC(NDS)-0833, 2021). A site's number counts its element's sites in the structure's order.", "Spin–orbit coupling is left out, which can move the gradients at and beside Pt. In our tests it moved some heavy elements' by next to nothing, and Bi's in Bi₂Se₃ by over half.", "We haven't compared a gradient at Pt with measurement, so the known error doesn't cover it.", "The gradients are those of the magnetic state, whose order, uneven filling of the orbitals or slight distortion can give a site a gradient or an asymmetry that the structure's symmetry forbids. Where it makes a site's atoms differ, the largest is given. An NQR line leaves out the hyperfine field of that order, which would split it.", "The remaining notes are on the crystal's structure and ground state.", "r²SCAN puts the magnetic metals Cr, Fe and Co too low in energy beside many of their compounds, so one that has been made can seem unstable, most of all where that element is among its competing phases.", "r²SCAN can give a metal moments that are too large, or that the real one lacks, and can choose the wrong order."], "caution": "Some of these results are doubtful; see the notes after them.", "values": {"sites": {"Cr": {"Vzz_1e21_V_per_m2": 1.71, "asymmetry": 0.0, "isotope": "53Cr", "quadrupole_coupling_size_MHz": 6.2, "highest_NQR_line_MHz": 3.1}, "Pd1": {"Vzz_1e21_V_per_m2": -0.53, "asymmetry": 0.0, "isotope": "105Pd", "quadrupole_coupling_size_MHz": 8.49, "highest_NQR_line_MHz": 2.55}, "Pd2": {"Vzz_1e21_V_per_m2": 0.17, "asymmetry": 0.0, "isotope": "105Pd", "quadrupole_coupling_size_MHz": 2.66, "highest_NQR_line_MHz": 0.797}, "Pt": {"Vzz_1e21_V_per_m2": -2.8, "asymmetry": 0.06, "Vzz_axis": "at right angles to c"}}}, "structure": {"cell": {"a": 3.896, "c": 15.699}, "sites": [["Cr", "2a", 0, 0, 0], ["Pd", "2b", 0, 0, 0.5], ["Pd", "4e", 0, 0, 0.2515], ["Pt", "8g", 0, 0.5, 0.1213]], "relaxed_in": "r²SCAN", "starting_structure": "a calculated one from the Alexandria database"}, "ground_state": {"method": "r²SCAN", "program": "our DFT code", "energy_above_hull_meV_per_atom": 7, "magnetic_order": "ferromagnetic"}, "notes_on_the_results": {"notes": ["Among the atoms of Pt, Vzz lies along 2 different directions.", "By Löwdin's projections in our DFT code, Pt's d orbitals hold 8.97 electrons, and dxy + dx²−y² − (dxz + dyz)/2 − dz² is +0.04, with z along the axis of Vzz. These counts move charge from anions to cations, so they compare only between sites with like neighbours, and to about 0.03 electron. A positive imbalance makes Vzz more positive, but uneven p orbitals, which aren't counted, often outweigh it.", "The gradient at Pd1, Pd2 and Pt is what is left of large parts that cancel. In our repeats of gradients over 0.3 × 10²¹ V/m² that passed our other checks, our DFT code's and VASP's sizes differed by over a quarter at 3 of 36 sites of Pd.", "At Cr, Pd1 and Pd2, a coarser mesh of k-points may change the gradient by up to a quarter, or by 0.04 × 10²¹ V/m² where it is small."]}, "run_times": {"this_property": ["Our DFT code, r²SCAN single point with electric field gradients (8 atoms, 3,456 k-points, spin-polarised): 38 s on 16 vCPUs (Intel Xeon).", "Our DFT code, r²SCAN single point with electric field gradients on a coarser k-mesh as a check (8 atoms, 1,600 k-points, spin-polarised): 4.7 min on 4 vCPUs (Intel Xeon).", "Our DFT code, r²SCAN single point (8 atoms, 800 k-points, spin-polarised): 94 s on 4 vCPUs (AMD EPYC).", "Together these used 35 vCPU-minutes."]}}